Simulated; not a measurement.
{"material": "amorphous Ti₄₈Ta₂₅Ge₂₀Nb₇ oxide", "nominal_atomic_percent": {"Ge": 6.33, "Nb": 2.22, "O": 68.35, "Ta": 7.91, "Ti": 15.19}, "how_its_cells_were_made": "The learned potential PET-MAD-S 1.6 cooled 6 melts of about 99 atoms (starting temperature 2700 to 4000 K) at 60 to 87 K/ps, with its pressure corrected to DFT's, to 45% of their starting temperature, and then to 300 K in a few ps. VASP, in r²SCAN+rVV10 without spin, then relaxed each glass's atoms and volume at 0 K. Springs kept the hot anions from pairing. So fast a quench leaves more disorder than a real glass has, and the composition may really crystallise or unmix.", "cells": 6, "density": {"method": "The volume that VASP's r²SCAN+rVV10 gave after the learned potential's quench.", "known_error": "It was 4% from the measured density (root mean square) in 45 oxide glasses and dense films.", "g_per_cm3": 5.1}, "thermal_conductivity": {"method": "Calculated by the harmonic theory of Allen and Feldman, in r²SCAN+rVV10 without spin, by our plane-wave PAW DFT code. That relaxed each cell's atoms again at its volume, to 0.003 eV/Å, and found its force constants by perturbation theory, at 500 eV and Γ. They were interpolated to 4×4×4 wavevectors, with the long-ranged forces of the Born charges. A mode's diffusivity sums its couplings to the others by the heat flux, and we gave that sum's delta function a Gaussian's standard deviation of 1.2 meV, which is four spacings of the lower half of the modes. The modes have Bose–Einstein statistics, and the structure is frozen at every temperature. Anharmonicity, the long free paths of sound waves, any electrons' heat and a film's interfaces are left out.", "known_error": "It usually reads low, and it failed its check on films. For about 55 bulk oxide glasses at room temperature, it gave a median 0.8 of the measured value, and 0.65 to 1.1 for eight in ten. About a quarter of those were measured as diffusivities, which we multiplied by our own heat capacities. For 19 oxide and nitride films the median was 0.8 too, but that range was 0.5 to 1.6, and it predicted the changes between one laboratory's films no better than assuming none. In–Zn and In–Ga–Zn oxides read 0.45 to 0.75, and no oxide of Hf or Zr could be checked. Other temperatures are nearly unchecked, and the cold values can be much lower still, as Si₃N₄'s was at 100 K.", "numerical_tests": "In tests on three to fourteen oxide cells each, other k-points, a higher cutoff or HSE06 moved the value at 300 K by under 2%. Twice the atoms moved Al₂O₃'s by 2%, and SiO₂'s by −1 ± 8%. VASP's force constants, with our own sum, agreed within 3% in two cells.", "cautions": ["Some of these results are doubtful; see the notes after them."], "at_300_k_w_per_m_k": 0.831, "its_standard_error_over_the_cells": 0.02, "by_cell_at_300_k_w_per_m_k": {"1": 0.888, "2": 0.847, "3": 0.84, "4": 0.774, "5": 0.808, "6": 0.832}, "thermal_diffusivity_at_300_k_mm2_per_s": 0.355, "by_temperature_w_per_m_k": {"100 K": 0.402, "150 K": 0.562, "200 K": 0.68, "250 K": 0.767, "300 K": 0.831, "400 K": 0.916, "500 K": 0.966, "600 K": 0.997}, "notes_on_the_results": {"cautions": ["In cells 1 and 6, some interpolated modes away from Γ are imaginary, and are left out."]}}, "minimum_thermal_conductivity": {"method": "Cahill and Pohl's formula, for comparison, with the speeds of sound from Voigt's averages of VASP's r²SCAN+rVV10 elastic constants. For those a learned potential proposed how the ions follow a strain.", "known_error": "For about 75 oxides and nitrides, the value at 300 K was a median 1.0 times the measured one, and 0.7 to 1.6 for eight in ten. Such cells' Young's moduli average about a fifth under the measured ones, so the speeds are probably a tenth low.", "longitudinal_and_transverse_speeds_km_per_s": [4.8, 2.66], "at_300_k_w_per_m_k": 0.93, "at_high_temperature_w_per_m_k": 1.0}, "thermodynamics": {"method": "Our harmonic sums over the same r²SCAN+rVV10 modes of our DFT code, at constant volume.", "known_error": "They weren't checked against measurements. They leave out anharmonicity, expansion, the glass transition and the configurational entropy.", "heat_capacity_j_per_g_k": {"100 K": 0.182, "150 K": 0.279, "200 K": 0.356, "250 K": 0.415, "300 K": 0.46, "400 K": 0.52, "500 K": 0.555, "600 K": 0.577}, "vibrational_entropy_at_300_k_j_per_k_and_mole_of_atoms": 18.4, "zero_point_energy_mev_per_atom": 75.0}, "vibrations": {"method": "Our sums over the same harmonic r²SCAN+rVV10 modes and Allen–Feldman diffusivities of our DFT code, with the cells pooled. A participation ratio is 1 where all atoms share a mode's energy equally.", "known_error": "They weren't checked against measurements. In four cells of various glasses, VASP's wavenumbers agreed within about 5 cm⁻¹ (root mean square). So small a cell describes the lowest band poorly, and overstates a localised mode's participation ratio.", "columns": ["per cent of the modes", "their mean diffusivity in mm²/s", "per cent of the conductivity at 300 K", "their mean participation ratio at Γ", "per cent of the infrared intensity at Γ, by the Born charges of every cell"], "by_wavenumber_per_cm": {"0 to 100": [7.9, 0.589, 18.1, 0.26, 0.5], "100 to 200": [16.2, 0.415, 25.1, 0.41, 3.6], "200 to 300": [17.5, 0.359, 21.8, 0.45, 11.0], "300 to 400": [13.9, 0.301, 13.1, 0.4, 14.3], "400 to 500": [12.0, 0.234, 7.5, 0.32, 15.3], "500 to 600": [10.7, 0.238, 5.8, 0.28, 20.2], "600 to 700": [7.3, 0.276, 3.7, 0.22, 15.5], "700 to 800": [5.3, 0.286, 2.2, 0.21, 11.0], "800 to 900": [5.1, 0.32, 1.8, 0.23, 5.6], "900 to 1000": [3.9, 0.242, 0.9, 0.14, 2.8], "1000 to 1100": [0.1, 0.045, 0.0, 0.05, 0.1]}}, "dielectric_response": {"method": "Perturbation theory in r²SCAN+rVV10 by our DFT code, on a shifted 2×2×2 mesh, with the ions' part from the harmonic modes at Γ. One soft mode can dominate that part in a cell, so these are medians over every cell.", "known_error": "These weren't themselves checked against measurements. In 356 oxide cells both constants were a median 2% above those of a method in VASP, whose static constant erred by about 25% against measured oxides. That one was 1.6 to 1.8 times too high for five of nine films with much La or Zr, and only 0.4 to 0.6 of the four highest measured constants, those of Nb₂O₅, SrTa₂O₆, LaLuO₃ and a bismuth borate.", "electronic_dielectric_constant": 4.46, "static_dielectric_constant": 19.4, "mean_born_charges_e": {"Ge": 3.97, "Nb": 6.11, "O": -2.42, "Ta": 6.21, "Ti": 5.02}}, "run_times": ["r²SCAN+rVV10 relaxation, perturbation theory with a field and Allen–Feldman sums in our DFT code, 6 runs (98 to 101 atoms): 472 to 591 s each on 16 vCPUs (AMD EPYC)."]}